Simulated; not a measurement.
{"formula": "Mg6GaO8", "space_group": "Fm-3m", "property": "a calculation that gave no result", "of": {"calculation": "the phonons' Boltzmann equation", "settings": {"functional": "r2SCAN", "temperature": 300, "grain": 100}}, "method": {"name": "the phonons' Boltzmann equation, for the crystal as relaxed in r²SCAN", "program": "dft"}, "notes": ["The remaining notes are on the crystal's structure and ground state.", "r²SCAN can give a metal moments that are too large, or that the real one lacks, and can choose the wrong order."], "caution": "The crystal's structure or ground state is in some doubt; see the notes after the results.", "structure": {"cell": {"a": 8.4}, "sites": [["Mg", "24d", 0, 0.25, 0.25], ["Ga", "4a", 0, 0, 0], ["O", "8c", 0.25, 0.25, 0.25], ["O", "24e", 0.2342, 0, 0]], "relaxed_in": "r²SCAN", "starting_structure": "a calculated one from the Alexandria database"}, "ground_state": {"method": "r²SCAN", "program": "dft", "energy_above_hull_meV_per_atom": 106, "magnetic_order": "ferromagnetic", "kind_of_order_is_decided_in_this_method": false}, "notes_on_the_results": {"notes": ["The conductivity isn't settled, since in 1 of the first 2 pairs of displaced supercells the electrons settled with other magnetic moments than the crystal's at rest. The supercells have other k-points and another smearing than the ground state, which can change a metal's moments too.", "The remaining notes are on the crystal's structure and ground state.", "The ground state's Fermi level lies about 0.3 eV below a gap of about 5.1 eV, with 1 hole between them for every 15 atoms. The crystal's carriers and moments are those of holes in its anions' p bands. A functional without exact exchange spreads such holes too far, and so can a hybrid on the same symmetric structure. A real crystal would probably trap them, on single anions or in bonds between two, and not be a magnetic metal."]}, "run_times": {"this_calculation": ["Drawing of randomly displaced supercells: 1 s on 4 vCPUs (Intel Xeon).", "r²SCAN single point, 4 runs (spin-polarised): from 32 s (45 atoms, 45 k-points) to 58 s (75 atoms, 25 k-points) on 16 vCPUs (AMD EPYC), summing to 3.2 min.", "Together these used 51 vCPU-minutes."]}}